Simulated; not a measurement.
{"formula": "C24H16F4N2O4", "space_group": "P-1", "property": "electric field gradients and quadrupole couplings", "method": {"name": "r²SCAN+rVV10", "program": "dft", "known_error": "In our tests on 74 crystals, 83 quadrupole couplings of various elements lay typically 10% from the measured ones, and within 25% four times in five, though small ones can be far off."}, "notes": ["The gradients are for atoms at rest. Vzz is the tensor's principal value of largest size. A coupling is the size of eQVzz/h, for the isotope's tabulated quadrupole moment Q (Stone, IAEA, INDC(NDS)-0833, 2021). A site's number counts its element's sites in the structure's order.", "Our tests had no ²H, and no ¹⁴N in a molecule. Where water or a CH₃, NH₃ or NH₄ group turns, a measured coupling is an average, and can be far smaller.", "The remaining notes are on the crystal's structure and ground state.", "In a crystal of molecules, the gap in r²SCAN+rVV10 was typically 35 to 45% narrower than by G₀W₀ in our tests."], "caution": "Some of these results are doubtful; see the notes after them.", "values": {"sites": {"C1": {"Vzz_1e21_V_per_m2": 3.89, "asymmetry": 0.95}, "C2": {"Vzz_1e21_V_per_m2": 4.34, "asymmetry": 0.76}, "C3": {"Vzz_1e21_V_per_m2": 2.63, "asymmetry": 0.28}, "C4": {"Vzz_1e21_V_per_m2": 1.68, "asymmetry": 0.62}, "C5": {"Vzz_1e21_V_per_m2": 3.32, "asymmetry": 0.63}, "C6": {"Vzz_1e21_V_per_m2": 3.09, "asymmetry": 0.72}, "C7": {"Vzz_1e21_V_per_m2": 2.89, "asymmetry": 0.1}, "C8": {"Vzz_1e21_V_per_m2": 2.65, "asymmetry": 0.15}, "C9": {"Vzz_1e21_V_per_m2": 3.2, "asymmetry": 0.26}, "C10": {"Vzz_1e21_V_per_m2": 2.85, "asymmetry": 0.1}, "C11": {"Vzz_1e21_V_per_m2": 3.24, "asymmetry": 0.72}, "C12": {"Vzz_1e21_V_per_m2": 3.3, "asymmetry": 0.36}, "H1": {"Vzz_1e21_V_per_m2": 2.77, "asymmetry": 0.06, "isotope": "2H", "quadrupole_coupling_size_MHz": 0.192, "highest_NQR_line_MHz": 0.147}, "H2": {"Vzz_1e21_V_per_m2": 2.85, "asymmetry": 0.07, "isotope": "2H", "quadrupole_coupling_size_MHz": 0.197, "highest_NQR_line_MHz": 0.151}, "H3": {"Vzz_1e21_V_per_m2": 2.94, "asymmetry": 0.08, "isotope": "2H", "quadrupole_coupling_size_MHz": 0.203, "highest_NQR_line_MHz": 0.156}, "H4": {"Vzz_1e21_V_per_m2": 2.96, "asymmetry": 0.07, "isotope": "2H", "quadrupole_coupling_size_MHz": 0.205, "highest_NQR_line_MHz": 0.157}, "H5": {"Vzz_1e21_V_per_m2": 2.76, "asymmetry": 0.08, "isotope": "2H", "quadrupole_coupling_size_MHz": 0.19, "highest_NQR_line_MHz": 0.147}, "H6": {"Vzz_1e21_V_per_m2": 1.11, "asymmetry": 0.28, "isotope": "2H", "quadrupole_coupling_size_MHz": 0.077, "highest_NQR_line_MHz": 0.063}, "H7": {"Vzz_1e21_V_per_m2": 2.86, "asymmetry": 0.07, "isotope": "2H", "quadrupole_coupling_size_MHz": 0.198, "highest_NQR_line_MHz": 0.152}, "H8": {"Vzz_1e21_V_per_m2": 2.87, "asymmetry": 0.04, "isotope": "2H", "quadrupole_coupling_size_MHz": 0.198, "highest_NQR_line_MHz": 0.151}, "O1": {"Vzz_1e21_V_per_m2": -15.3, "asymmetry": 0.09, "isotope": "17O", "quadrupole_coupling_size_MHz": 9.44, "highest_NQR_line_MHz": 2.83}, "O2": {"Vzz_1e21_V_per_m2": 11.8, "asymmetry": 0.11, "isotope": "17O", "quadrupole_coupling_size_MHz": 7.31, "highest_NQR_line_MHz": 2.19}, "N": {"Vzz_1e21_V_per_m2": -7.64, "asymmetry": 0.22, "Vzz_axis": "towards a neighbouring H", "isotope": "14N", "quadrupole_coupling_size_MHz": 3.78, "highest_NQR_line_MHz": 3.04}, "F1": {"Vzz_1e21_V_per_m2": 28.0, "asymmetry": 0.13}, "F2": {"Vzz_1e21_V_per_m2": 28.1, "asymmetry": 0.24}}}, "structure": {"cell": {"a": 6.794, "b": 6.766, "c": 10.874, "alpha": 91.38, "beta": 89, "gamma": 71.94}, "sites": [["C", "2i", 0.006, 0.4714, 0.3212], ["C", "2i", 0.01, 0.2964, 0.3862], ["C", "2i", 0.1787, 0.1925, 0.4538], ["C", "2i", 0.1774, 0.5432, 0.3187], ["C", "2i", 0.183, 0.7264, 0.2461], ["C", "2i", 0.2562, 0.2016, 0.0682], ["C", "2i", 0.2915, 0.3687, 0.0115], ["C", "2i", 0.3492, 0.265, 0.4544], ["C", "2i", 0.3486, 0.4361, 0.3867], ["C", "2i", 0.3782, 0.7233, 0.8961], ["C", "2i", 0.4264, 0.8859, 0.8418], ["C", "2i", 0.4782, 0.4111, 0.0291], ["H", "2i", 0.1154, 0.1617, 0.0533], ["H", "2i", 0.1737, 0.0592, 0.5055], ["H", "2i", 0.1737, 0.4608, 0.9529], ["H", "2i", 0.2293, 0.7041, 0.8784], ["H", "2i", 0.3157, 0.9928, 0.7846], ["H", "2i", 0.3553, 0.9054, 0.2107], ["H", "2i", 0.4815, 0.1891, 0.5092], ["H", "2i", 0.4824, 0.4902, 0.3844], ["O", "2i", 0.0488, 0.8131, 0.1744], ["O", "2i", 0.349, 0.7807, 0.2673], ["N", "2i", 0.3937, 0.0775, 0.1414], ["F", "2i", 0.1584, 0.7684, 0.6161], ["F", "2i", 0.1684, 0.4323, 0.7362]], "relaxed_in": "r²SCAN+rVV10", "starting_structure": "a measured one from the Crystallography Open Database"}, "ground_state": {"method": "r²SCAN+rVV10", "program": "dft", "energy_above_hull_meV_per_atom": 288, "magnetic_order": "none"}, "notes_on_the_results": {"notes": ["By Löwdin's projections, N's p orbital along the axis of Vzz holds 1.52 electrons, and the two across it 1.18 each on average. These counts move charge from anions to cations, so they compare only between sites with like neighbours, and to about 0.03 electron. In our tests such counts followed large changes of a gradient, but not always those of about 10%.", "Where the asymmetry is near 1, Vzz's sign and axis say little.", "The remaining notes are on the crystal's structure and ground state.", "Its volume ends 7% smaller than in the measured structure from which it began. The calculation leaves out thermal and zero-point expansion."]}, "run_times": {"this_property": ["r²SCAN+rVV10 single point with electric field gradients (50 atoms, 90 k-points): 29 s on 16 vCPUs (Intel Xeon).", "r²SCAN+rVV10 single point (50 atoms, 90 k-points): 32 s on 16 vCPUs (Intel Xeon).", "Together these used 16 vCPU-minutes."]}}